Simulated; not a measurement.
{"formula": "LaNi2Zn2", "space_group": "I4/mmm", "property": "optical response and colour of a metal", "method": {"name": "r²SCAN", "program": "dft", "known_error": "In our tests on 21 metals, its reflectance near 633 nm missed the measured one by 4 percentage points in the median, but by 19 to 28 in copper, TiN and AuAl₂, and in an earlier test by 38 in VN."}, "notes": ["The spectrum is that of independent particles, without local fields or spin–orbit coupling. The free electrons' damping isn't calculated, but taken as 0.1 eV. The transitions between bands are smeared by 0.1 eV, and their lifetimes, which would smooth peaks and dips, are left out.", "A reflectance is a flat surface's at normal incidence, and the colour is that of its mirror reflection in daylight. They and ε are means over polarisations. The film is free-standing and has that mean ε, and the sunlight is AM1.5G. The sphere is far smaller than the wavelength, and a value for a range is a mean over photon energy. The dip is the lowest clear local minimum from 390 to 750 nm, and its place is only rough.", "r²SCAN misplaces the f levels of La, so the transitions from or to them are unreliable.", "The lowest plasmon is taken as the first energy at which ε₁ rises through zero with an ε₂ under 2, or under 5 if that zero is sharp. The strongest peak of energy loss can lie far higher. Over 8 eV ε₁ often grazes zero, so the plasmon can be many eV wide, and another zero could have counted. Its energy hasn't been tested against measurement."], "structure": {"cell": {"a": 3.98, "c": 10.692}, "sites": [["La", "2a", 0, 0, 0], ["Ni", "4e", 0, 0, 0.3876], ["Zn", "4d", 0, 0.5, 0.25]], "relaxed_in": "r²SCAN", "starting_structure": "a calculated one from the Open Quantum Materials Database"}, "values": {"unscreened_plasma_energy_of_free_electrons_eV": 5.04, "least_unscreened_plasma_energy_over_polarisations_eV": 4.25, "polarisation_of_plasmon_and_onset": "across c", "lowest_plasmon_eV": 12.44, "interband_onset_eV": null, "reflectance_percent": {"450 nm": 61, "550 nm": 59, "633 nm": 59, "650 nm": 59}, "permittivity_at_633_nm": {"ε1": -4.0, "ε2": 22}, "dip_in_reflectance": {"wavelength_nm": 390, "reflectance_percent": 58}, "interband_ε2": {"0.5 eV": 81, "0.75 eV": 57, "1 eV": 28, "1.25 eV": 23, "1.5 eV": 24, "2 eV": 21, "3 eV": 12, "5 eV": 4.4}, "plasmonic_quality_−ε1/ε2_at_633_nm": 0.18, "colour_CIELAB": {"L*": 82, "a*": 0, "b*": -2, "C*": 2}, "sunlight_absorbed_by_an_opaque_piece_percent": 35, "daylight_through_a_10_nm_film_percent": 21, "width_of_hyperbolic_range_eV": 0.0, "absorption_of_a_small_sphere_in_water_um2_per_um3": {"400 to 700 nm": 15, "700 to 1350 nm": 5.3}, "mean_interband_ε2_from_800_to_2500_nm": 39}, "ground_state": {"method": "r²SCAN", "program": "dft", "energy_above_hull_meV_per_atom": 64, "magnetic_order": "none"}, "notes_on_the_results": {"notes": ["The free electrons' plasma energy is 5.04 eV (5.4 across c and 4.2 along c). The plasmon is given for light polarised across c, where the crystal conducts best. That polarisation's ε₁ first rises through zero at 7.00 eV, but with an ε₂ of 3.5 that is too damped to count as a plasmon. With such a loss a zero counts only if its width is under a fifth of its energy, and this one's width is 3.14 eV. The lowest zero that is sharp, or has little loss, is the plasmon at 12.44 eV.", "Up to 8 eV, the mean ε₂ of the transitions between bands has a local peak of 5.1 at 7.4 eV. For light polarised across c, the ε₂ of the transitions between bands is already over 1 at 0.3 eV, the lowest energy that is looked at, so no onset is given. A clear window, in which it stays under 1 just above the plasmon, is looked for only where the plasmon lies under 5 eV.", "At 633 nm, depending on the polarisation, it reflects 59% across c and 57% along c, a contrast of 2 points.", "The absorption of a small sphere of it in water has no strong, clear peak between 0.5 and 5 eV, but rises to 115 μm² per μm³ by 5 eV. The sphere's plasmon needs ε₁ near −3.5 and a small ε₂.", "From 5.62 eV to 6.24 eV, ε₁ is negative for one polarisation and positive for another, and that is the widest of several such stretches. But to count as hyperbolic it has to be larger in size than ε₂ in both, and no such range is 0.05 eV wide. Within that stretch it comes nearest at 5.96 eV, where ε is −1.2 + 3.2i across c and 0.57 + 4.1i along c."]}, "run_times": {"this_property": ["r²SCAN single point with independent-particle optics (5 atoms, 800 k-points, 400-point k-mesh for the optics, 87 bands, k·p interpolation between the k-points): 47 s on 4 vCPUs (AMD EPYC)."]}}